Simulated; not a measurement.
{"reaction": "Zr(tBu)(OMe)3 → ZrH(OMe)3 + Me2C=CH2", "what": "β-Hydride elimination from tBu in (tert-butyl)trimethoxozirconium, in the gas", "ligands": {"tBu": "tert-butyl", "OMe": "methoxo"}, "about": "Each species is calculated as one uncharged molecule in vacuum, in its lowest form found, whatever its form in a real solid, liquid or vapour. Molecules are chosen to fill series, and some have never been made.", "series": ["β-Hydride elimination from tBu in M(tBu)(OMe)3, in the gas", "β-Hydride elimination from X in Zr(OMe)3X, in the gas", "β-Hydride elimination from tBu in Zr(tBu)Z3, in the gas"], "method": {"program": "The DFT code, in Gaussian basis sets, with all electrons and scalar relativity (X2C).", "structures": "Shapes, conformers and spins were searched with the learned potential OrbMol-v2. The lowest few of each spin were then relaxed in PBE0-D3(BJ), which also gave the harmonic vibrations. That used x2c-TZVPPall on C and H, and the energies' basis on other atoms.", "energies": "Single points on those structures, each with a search for lower electronic states, in x2c-TZVPPall (quadruple zeta from K on) with added diffuse functions, and with no counterpoise correction. Open shells are unrestricted, and so is a singlet where that lowers it. Each species has the spin that is lowest in ωB97M-V, which is the main method. ωB97M(2) is a double hybrid.", "CCSD(T)": "On restricted Hartree–Fock orbitals, in x2c-TZVPPall, plus MP2's change on going to x2c-QZVPPall with added diffuse functions. Hf to Hg instead have cc-pwCVTZ-PP and cc-pwCVQZ-PP, with core potentials. The valence is correlated, with any shells just under it, and the rest is frozen. It isn't extrapolated to a complete basis.", "thermal_terms": "An ideal gas at 1 bar, of rigid rotors with PBE0-D3(BJ)'s unscaled harmonic vibrations. The entropy of modes under about 100 cm⁻¹ is damped by Grimme's formula. Only one conformer counts, so entropies and free energies of floppy molecules are rough. All the methods share these terms, and the spin–orbit shift.", "charges_and_bond_orders": "Intrinsic charges and spin populations come from the DFT code's own form of intrinsic atomic orbitals, and bond orders are Wiberg–Mayer indices in similar orbitals.", "spin_orbit_coupling": "Its shift is that of self-consistent two-component PBE0, in a triple-zeta basis with spin–orbit core potentials on heavy atoms. A light degenerate radical has its first-order lowering instead, and a free F, Cl or Br atom has its hydride's shift plus that lowering (an atom's from the DFT code's built-in PBE atom)."}, "check_against_measurements": "This kind of step is unchecked, as the check had no such case. On 16 measured enthalpies of reductive elimination (of H2, CH4, SiH4 or a halogen, mostly from groups 13 and 14), ωB97M-V is off by a mean of 11 kJ/mol (3.7%), and passes the marks that were set beforehand.", "check_of_the_search": "Of 139 random reactions that were searched again, with 2.5 times the effort and other random starts, 0 of 263 species and 2 of 32 saddles came out over 4 kJ/mol lower. The largest fall in a barrier was 41 kJ/mol (13%). The reaction enthalpies moved by a mean of 0.1 kJ/mol (0.04%). That leaves out 1 whose repeat hadn't ended.", "products_less_reactants": {"enthalpy_at_298_K_kJ_per_mol": {"ωB97M-V": 89.3, "PBE0-D3(BJ)": 102.7, "r²SCAN-D4": 97.8, "ωB97M(2)": 93.1, "CCSD(T)": 94.3}, "agreement": "The 5 values agree on its sign. They span 13 kJ/mol, or 15% of ωB97M-V's.", "its_parts_kJ_per_mol": {"ωB97M-V electronic energy": 104.1, "spin–orbit shift": 0.0, "PBE0-D3(BJ) zero-point energy": -13.7, "heating to 298 K": -1.2}, "PBE0-D3(BJ)_entropy_at_298_K_J_per_mol_K": 168, "ωB97M-V_Gibbs_energy_at_1_bar_kJ_per_mol": {"298 K": 39, "500 K": 3, "700 K": -34}, "D3(BJ)_dispersion's_part_of_PBE0's_value_kJ_per_mol": 19.8}, "barrier": {"path": "One step, in the reactant's spin, in which a hydrogen moves from the ligand's β carbon to the centre, through a four-membered ring. No other mechanism was searched, and one may be faster.", "search": "It's the lowest found in 40 tries with the learned potential OrbMol-v2, refined in PBE0-D3(BJ). Only the potential's own saddle, which lies close by, was followed downhill to both sides.", "check_against_measurements": "This reaction counts as unchecked, as the check had too few cases like it. A check on 9 measured activation energies (of β-hydride elimination from alkyls of B, Al and Ga, and of the decay of SiH4, Si2H6 and GeH4) missed its marks, as only 5 gave a saddle in PBE0. With ωB97M-V added for such saddles, 9 of the same cases give one, and ωB97M-V is off by a mean of 10 kJ/mol (6.3%), and most on Si2H6, whose saddle lies under its products. Its changes between like molecules are 83% off, and too few are clear for a verdict.", "from_the_separate_reactants_to_the_saddle_without_tunnelling": {"enthalpy_at_298_K_kJ_per_mol": {"ωB97M-V": 137.0, "PBE0-D3(BJ)": 135.5, "r²SCAN-D4": 125.8, "ωB97M(2)": 141.2, "CCSD(T)": 140.7}, "agreement": "The 5 values agree on its sign. They span 15 kJ/mol, or 11% of ωB97M-V's.", "its_parts_kJ_per_mol": {"ωB97M-V electronic energy": 149.6, "spin–orbit shift": 0.0, "PBE0-D3(BJ) zero-point energy": -10.2, "heating to 298 K": -2.5}, "PBE0-D3(BJ)_entropy_at_298_K_J_per_mol_K": -5, "ωB97M-V_Gibbs_energy_at_1_bar_kJ_per_mol": {"298 K": 139, "500 K": 139, "700 K": 139}, "D3(BJ)_dispersion's_part_of_PBE0's_value_kJ_per_mol": -1.8}, "saddle_in_PBE0-D3(BJ)": {"imaginary_wavenumber_cm⁻¹": 481, "breaking": [{"bond": "C–H", "length_Å": 1.698, "order": 0.31}, {"bond": "Zr–C", "length_Å": 2.563, "order": 0.3}], "forming": [{"bond": "Zr–H", "length_Å": 1.909, "order": 0.5}], "moving_hydrogen's_intrinsic_charge_e": -0.2, "centre's_intrinsic_charge_e": 1.46, "atoms_Å": "Zr 0.000 0.000 0.000; C -0.862 -1.643 2.797; C -1.568 -0.641 1.924; C -2.276 -1.071 0.822; C -1.834 0.696 2.559; H -1.519 -1.958 3.616; H 0.040 -1.225 3.245; H -0.572 -2.538 2.244; H -2.408 -2.130 0.633; H -1.448 -1.054 -0.661; H -3.049 -0.444 0.391; H -2.406 0.557 3.485; H -2.404 1.357 1.906; H -0.913 1.217 2.842; C 0.744 -0.766 -3.071; O 0.722 -0.276 -1.776; H 0.678 0.052 -3.797; H -0.097 -1.447 -3.251; H 1.674 -1.313 -3.263; C -0.528 3.244 0.171; O -0.482 1.865 0.047; H -0.920 3.534 1.153; H -1.178 3.678 -0.596; H 0.468 3.685 0.060; C 2.596 -1.176 1.673; O 1.452 -0.633 1.116; H 2.347 -1.963 2.394; H 3.237 -1.617 0.901; H 3.177 -0.410 2.199"}}, "rates": {"method": "Transition-state theory for this one path, with no tunnelling or recrossing. It's capped where the step or its reverse would outrun the collisions of hard spheres 5 Å across. It's the forward rate alone, in the high-pressure limit, so a small molecule at a reactor's pressure can be far slower, and a surface far faster. The rates aren't checked against measurements, and an error of 10 kJ/mol changes one 8-fold at 300 °C. The methods share their entropies, whose error can be tenfold too, and isn't in the spread.", "200 °C": {"log10_of_the_rate_per_s": {"ωB97M-V": -2.3, "PBE0-D3(BJ)": -2.2, "r²SCAN-D4": -1.1, "ωB97M(2)": -2.8, "CCSD(T)": -2.8}, "spread_across_methods_in_powers_of_ten": 1.7, "in_ωB97M-V": {"set_by": "the saddle", "ΔH_kJ_per_mol": 136, "log10_of_the_prefactor_of_exp(−ΔH/RT)_per_s": 12.7}}, "300 °C": {"log10_of_the_rate_per_s": {"ωB97M-V": 0.4, "PBE0-D3(BJ)": 0.5, "r²SCAN-D4": 1.4, "ωB97M(2)": 0.0, "CCSD(T)": 0.1}, "spread_across_methods_in_powers_of_ten": 1.4, "in_ωB97M-V": {"set_by": "the saddle", "ΔH_kJ_per_mol": 136, "log10_of_the_prefactor_of_exp(−ΔH/RT)_per_s": 12.8}}, "400 °C": {"log10_of_the_rate_per_s": {"ωB97M-V": 2.3, "PBE0-D3(BJ)": 2.5, "r²SCAN-D4": 3.2, "ωB97M(2)": 2.0, "CCSD(T)": 2.1}, "spread_across_methods_in_powers_of_ten": 1.2, "in_ωB97M-V": {"set_by": "the saddle", "ΔH_kJ_per_mol": 136, "log10_of_the_prefactor_of_exp(−ΔH/RT)_per_s": 12.9}}}, "species": [{"species": "Zr(tBu)(OMe)3", "name": "(tert-butyl)trimethoxozirconium", "formula": "C7H18O3Zr", "spin": "singlet", "starts_relaxed": {"by the learned potential": 32, "by DFT, until clearly higher": 1}, "in_PBE0-D3(BJ)": {"bonds_to_the_centre": [{"ligand": "tBu", "count": 1, "distances_Å": {"Zr–C": 2.249}, "bond_order": 0.76, "relaxed_force_constant_N_per_m": 169, "ligand's_intrinsic_charge_e": -0.37}, {"ligand": "OMe", "count": 3, "distances_Å": {"Zr–O": 1.924}, "bond_order": 0.98, "relaxed_force_constant_N_per_m": 369, "ligand's_intrinsic_charge_e": -0.38}], "angles_degrees": {"C–Zr–O": [104], "O–Zr–O": [114, 115]}, "centre's_charge_e": {"intrinsic": 1.52, "Bader": 2.49}, "dipole_moment_D": 1.91, "highest_filled_level_eV": -5.87, "orbital_gap_eV": 5.51, "zero_point_energy_kJ_per_mol": 638.6, "entropy_at_298_K_J_per_mol_K": 586, "strongest_harmonic_infrared_bands_[cm⁻¹,km/mol]": [[527, 233], [1208, 1278], [2973, 293], [3005, 361], [3072, 221]], "atoms_Å": "Zr 0.000 0.000 0.000; C -1.325 -2.405 1.433; C -1.665 -0.942 1.182; C -2.955 -0.834 0.379; C -1.807 -0.202 2.505; H -2.124 -2.901 2.007; H -0.401 -2.519 2.007; H -1.209 -2.966 0.500; H -3.798 -1.282 0.928; H -2.886 -1.355 -0.581; H -3.226 0.206 0.174; H -2.616 -0.637 3.113; H -2.051 0.855 2.360; H -0.894 -0.254 3.105; C 0.138 -1.640 -2.868; O 0.022 -1.003 -1.642; H 0.186 -0.911 -3.685; H -0.725 -2.290 -3.045; H 1.042 -2.256 -2.906; C -0.836 3.175 -0.392; O -0.555 1.833 -0.191; H -1.703 3.477 0.206; H -1.063 3.375 -1.444; H 0.013 3.803 -0.099; C 2.746 -0.372 1.803; O 1.552 -0.253 1.110; H 2.608 -0.983 2.701; H 3.514 -0.848 1.184; H 3.118 0.610 2.115"}}, {"species": "ZrH(OMe)3", "name": "hydridotrimethoxozirconium", "formula": "C3H10O3Zr", "spin": "singlet", "starts_relaxed": {"by the learned potential": 32, "by DFT, until clearly higher": 1}, "in_PBE0-D3(BJ)": {"bonds_to_the_centre": [{"ligand": "H", "count": 1, "distances_Å": {"Zr–H": 1.874}, "bond_order": 0.83, "relaxed_force_constant_N_per_m": 151, "ligand's_intrinsic_charge_e": -0.36}, {"ligand": "OMe", "count": 3, "distances_Å": {"Zr–O": 1.913}, "bond_order": 1.01, "relaxed_force_constant_N_per_m": 387, "ligand's_intrinsic_charge_e": -0.37}], "angles_degrees": {"H–Zr–O": [106], "O–Zr–O": [113]}, "centre's_charge_e": {"intrinsic": 1.47, "Bader": 2.5}, "dipole_moment_D": 2.9, "highest_filled_level_eV": -7.35, "orbital_gap_eV": 7.01, "zero_point_energy_kJ_per_mol": 341.6, "entropy_at_298_K_J_per_mol_K": 464, "strongest_harmonic_infrared_bands_[cm⁻¹,km/mol]": [[582, 430], [1206, 1340], [1632, 380], [3012, 315], [3082, 199]], "atoms_Å": "Zr 0.000 0.000 0.000; H -0.696 -1.569 -0.754; C 2.062 -0.812 2.438; O 1.179 -0.575 1.393; H 1.686 -0.382 3.371; H 2.193 -1.888 2.585; H 3.043 -0.373 2.226; C -2.488 1.809 1.182; O -1.511 0.974 0.655; H -2.536 2.751 0.626; H -2.279 2.038 2.232; H -3.468 1.327 1.125; C 1.611 1.687 -2.327; O 0.908 0.903 -1.421; H 1.586 1.231 -3.321; H 1.172 2.687 -2.398; H 2.657 1.790 -2.023"}}, {"species": "Me2C=CH2", "name": "isobutene", "formula": "C4H8", "smiles": "C=C(C)C", "spin": "singlet"}], "run_times": ["search over shapes, conformers and spins, with the learned potential OrbMol-v2, 3 runs (12 to 29 atoms): 18 to 243 s each on 4 vCPUs (AMD EPYC, Intel Xeon).", "PBE0-D3(BJ) relaxations and vibrations, in the DFT code (29 atoms): 263 s on 16 vCPUs (AMD EPYC).", "single points in four functionals, with PBE0's charges and bond orders, in the DFT code, 2 runs (29 atoms): 169 to 184 s each on 16 vCPUs (AMD EPYC).", "PBE0-D3(BJ) relaxations and vibrations, in the DFT code (17 atoms): 176 s on 8 vCPUs (AMD EPYC).", "single points in four functionals, with PBE0's charges and bond orders, in the DFT code (17 atoms): 104 s on 8 vCPUs (AMD EPYC).", "PBE0-D3(BJ) relaxations and vibrations, in the DFT code (12 atoms): 16 s on 4 vCPUs (AMD EPYC).", "single points in four functionals, with PBE0's charges and bond orders, in the DFT code (12 atoms): 53 s on 4 vCPUs (AMD EPYC).", "PBE0 single points without and with spin–orbit coupling, in the DFT code, 2 runs (29 atoms): 30 to 31 s each on 8 vCPUs (AMD EPYC).", "CCSD(T) in a triple-zeta basis, and MP2 in a quadruple-zeta one, in the DFT code, 2 runs (29 atoms): 52 to 58 s each on one H200.", "PBE0 single points without and with spin–orbit coupling, in the DFT code, 2 runs (12 to 17 atoms): 4 to 13 s each on 4 vCPUs (AMD EPYC).", "CCSD(T) in a triple-zeta basis, and MP2 in a quadruple-zeta one, in the DFT code (17 atoms): 329 s on 16 vCPUs (AMD EPYC).", "CCSD(T) in a triple-zeta basis, and MP2 in a quadruple-zeta one, in the DFT code (12 atoms): 16 s on 8 vCPUs (AMD EPYC).", "search for the saddle point, with the learned potential OrbMol-v2 (29 atoms): 1,308 s on 4 vCPUs (AMD EPYC).", "PBE0-D3(BJ) saddle search and vibrations, in the DFT code (29 atoms): 207 s on 16 vCPUs (AMD EPYC)."]}